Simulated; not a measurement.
{"formula": "Hf2VPd9", "space_group": "P4/mmm", "property": "magnetocrystalline anisotropy and orbital moments", "method": {"name": "r²SCAN with spin–orbit coupling, in the projected form, by second variation, summed by tetrahedra", "program": "dft", "known_error": "On 20 ferromagnetic metals in our tests, given their measured structures and orders, it had the measured easy direction for 16 and the anisotropy constant within a factor of two for 10, but another order can reverse its sign. r²SCAN has no unique form for spins that can tilt. On 60 random magnets with small cells, in the DFT code but with smearing, older PAW data and coarser k-meshes, the spin–orbit part in its multicollinear form, which we trust less, differed from the projected form's by a median of 21%, and had the other sign for 6. In the projected form, second variation came within 10% of self-consistent runs for 56 of the 58 of those that had both."}, "notes": ["These values belong to the calculated collinear order, which may well not be the real one, and another order would have others.", "With so heavy an element, second variation can be a third off a self-consistent result.", "The anisotropy is for 0 K, and includes the dipolar energy. We haven't tested the orbital moments against measurements.", "An element's sites are numbered as they come in the structure.", "The remaining notes are on the crystal's structure and ground state.", "r²SCAN can give a metal moments that are too large, or that the real one lacks, and can choose the wrong order."], "caution": "Some of these results are doubtful; see the notes after them.", "structure": {"cell": {"a": 3.955, "c": 11.839}, "sites": [["Hf", "2g", 0, 0, 0.3289], ["V", "1a", 0, 0, 0], ["Pd", "1c", 0.5, 0.5, 0], ["Pd", "2e", 0, 0.5, 0.5], ["Pd", "2h", 0.5, 0.5, 0.3322], ["Pd", "4i", 0, 0.5, 0.1635]], "relaxed_in": "r²SCAN", "starting_structure": "a calculated one from the Alexandria database"}, "values": {"anisotropy_constant_MJ_per_m3": -0.039, "anisotropy_energy_meV_per_magnetic_atom": -0.045, "easy_plane_at_right_angles_to": "c", "direction_is_clear_of_the_k_point_error": false, "spin_magnetisation_T": 0.11, "orbital_moments_μB": {"spins along c": {"V": -0.006, "Pd1": 0.012, "Pd4": 0.004}, "spins along a": {"V": -0.014, "Pd1": 0.008, "Pd4": 0.005}}}, "ground_state": {"method": "r²SCAN", "program": "dft", "energy_above_hull_meV_per_atom": 0, "magnetic_order": "ferromagnetic", "kind_of_order_is_decided_in_this_method": false}, "notes_on_the_results": {"notes": ["Spin–orbit coupling is added to the collinear state by second variation. In r²SCAN the spin moments within atomic spheres are V 1.84, Pd1 −0.03 μB.", "The spins come out lying in the plane at right angles to c. Along c they cost 0.045 meV per magnetic atom more, so K = −0.0388 MJ/m³, to within about 0.0269 from the k-points and how they are summed. K is too near its error, so which direction is easier isn't settled.", "In meV per magnetic atom, the energy along a less that along c is made of +0.0323 from spin–orbit coupling in second variation with smearing, −0.0621 from removing the smearing and −0.0150 from the dipolar fields between the atoms (without a sample's shape). Half the change in each element's spin–orbit energy is Hf −0.0202, V −0.0045, Pd +0.0501. That splits what two elements cause together equally between them, and would add up to the first part if second order were exact. The shares leave out what removing the smearing adds, so they are at best a rough guide to which element causes the anisotropy.", "Orbital moments are means over a site's atoms, projected on orthogonalised (Löwdin) atomic orbitals, in second variation, and positive where parallel to the atom's spin.", "The anisotropy field 2|K|/M would be 0.87 T, but no field, magnetic hardness or energy product is given as a value, since K's sign isn't settled.", "The dipolar part is summed over the spin density of the run without spin–orbit coupling. It leaves out each atom's field on itself, taking an atom to be all the points that lie nearest to it.", "In its projected form, r²SCAN sees the spin density only along the direction that is being tested, so a tilt of the spins away from that direction has no exchange field.", "The finest k-mesh has 1,600 points. The directions' energies are summed on it by tetrahedra, which have no smearing but converge more slowly with the k-mesh. The density, the spin and orbital moments and the elements' shares have a Gaussian smearing of 0.1 eV. The PAW data and the cutoff, of 429 eV, are the defaults of the DFT code.", "The remaining notes are on the crystal's structure and ground state.", "The magnetic order is undecided, since the lowest states are too close to rank with confidence."]}, "run_times": {"this_property": ["r²SCAN single point (12 atoms, 200 k-points, spin-polarised): 17 s on 8 vCPUs (Intel Xeon).", "NumPy and SciPy, dipolar sum over the spin density: 3 s on 8 vCPUs (Intel Xeon).", "r²SCAN single point with force-theorem magnetic anisotropy, continued from the converged state (12 atoms, 200 k-points, 1,600-point k-mesh for the non-self-consistent bands, spin-polarised): 2.0 min on 8 vCPUs (Intel Xeon).", "Together these used 19 vCPU-minutes."]}}